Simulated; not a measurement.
{"conductor": "Au (fcc)", "space_group": "Fm-3m (225)", "shape": "a free-standing wire along [110]", "atoms_in_the_bare_cut's_repeat": "Au23", "nominal_diameter_nm_at_r²SCAN's_lattice": 1.33, "series": ["The wires of Au (fcc) along [110]", "Conductors' bare wires of about 1.25 nm in diameter"], "about": "The ballistic conductance counts the channels that are open along the current, with the atoms at rest. It's the most that this perfect periodic structure could pass, with ideal contacts, and isn't a resistivity: a real line conducts far less once it's longer than a mean free path, and roughness can scatter its surface's states most.", "method": "Plane-wave PAW DFT in VASP, in r²SCAN, PBEsol, RPBE and PBEsol+SOC, at 450 eV, with the datasets Au, about 11 Å of vacuum and no dipole correction. The structure is r²SCAN's, and in PBEsol and RPBE it's scaled evenly to that method's own bulk volume, without being relaxed again. PBEsol+SOC adds spin–orbit coupling to PBEsol's converged potential, without further self-consistency. The self-consistent run, which gives the work function, has a Gaussian smearing of 0.06 eV, and k-points that span 60 Å or more. In its fixed potential we took the bands and their slopes at 62 k-points in r²SCAN, on a mesh that is 3 times as fine near the Fermi level. Our own script then continued each level linearly across its cell of that mesh, found the chemical potential at 300 K, and averaged the number of open channels over the electrons' energies. The bulk's values are calculated likewise, along the same direction. The nominal diameter and cross-section are those of a cylinder that holds the conductor's atoms at the bulk's mean volume for an atom. The excess energy is at 0 K, over as much of the bulk crystal as its atoms make. 1 fΩ m² is 10⁻¹⁵ Ω m², and one quantum is 77.5 µS.", "structure_found_by": "Of the round cuts of about this diameter through the crystal, we took the one that breaks the fewest bonds for its girth, by a count of bonds and not by DFT. It keeps r²SCAN's bulk lattice along its axis, in the shortest repeat. PBEsol relaxed all its atoms, both as cut and from a shaken start with no symmetry. The shaken one ended no lower, to within 8 meV, so r²SCAN then relaxed the other. Longer repeats and other packings weren't searched, so it needn't be the lowest form, and a real wire might reconstruct or break up. r²SCAN's relaxation has 0.1 eV of smearing, and k-points that span 40 Å or more. With those it also tried a start with parallel moments and one with mixed signs. No moment of 0.1 μB stayed that lowers the cell by 3 meV, so the final runs start with no spin. r²SCAN was also searched again with its final run's settings, from parallel and mixed moments, and the lowest settled state is taken if it's over 3 meV lower, in that method alone and with no further relaxation.", "tests": "Our sums gave free electrons' exact conductance within 1% in one, two and three dimensions, but they can miscount at a node or a small gap, usually upwards, unless the mesh there is very fine. Several metals' bulk conductances are within about 1% of those that a second code, our DFT code, gave by another method, and CoSi's and CuAl2's within 3%. A finer mesh moved most tested bulks' by at most about 1%. In six wires, of Cu, Ru, Mo, NiAl, CoSi and NbAs, a cutoff of 600 eV, 5 Å more vacuum or denser k-points in the self-consistent run moved r²SCAN's conductance by at most 1.3%, its excess energy by 0.2% and its work function by 0.09 eV (2%). Two other settings matter more. ", "lab_check": "The conductance hasn't been checked against measurements. The work functions missed our check, on 24 clean faces of ten elements, in films of 1.5 nm or more, against Derry, Kern and Worth's recommended values (as arXiv:1902.07811 quotes them). On average r²SCAN's were 0.28 eV (5.9%) off, PBEsol's 0.20 eV (4.2%) and RPBE's 0.41 eV (8.7%), mostly too low, where our mark was 5%. Their changes between faces were 38 to 43% off, against a mark of 35%, though about 89% had the right sign.", "results": {"r²SCAN": {"ballistic_conductance_along": {"[110]": {"in_quanta_of_2e2_over_h": 16.9, "per_area_of_the_cross_section_per_fOhm_m2": 0.944, "the_bulk's_per_fOhm_m2": 0.902, "over_the_bulk's": 1.05, "quanta_with_the_chemical_potential_shifted_by_eV": {"-0.2": 16.9, "-0.1": 17.0, "+0.1": 16.5, "+0.2": 15.9}, "conductivity_over_the_bulk's_if_all_states_had_one_lifetime": 1.02}}, "density_of_states_at_the_chemical_potential_per_eV_and_atom_of_the_conductor": 0.265, "the_bulk's_density_of_states": 0.27, "work_function_eV": 5.15, "excess_energy_eV_per_atom": 0.328, "excess_energy_per_nominal_surface_J_m2": 0.99}, "PBEsol": {"lengths_scaled_by": 0.9891, "ballistic_conductance_along": {"[110]": {"in_quanta_of_2e2_over_h": 16.5, "per_area_of_the_cross_section_per_fOhm_m2": 0.945, "the_bulk's_per_fOhm_m2": 0.918, "over_the_bulk's": 1.03, "quanta_with_the_chemical_potential_shifted_by_eV": {"-0.2": 16.9, "-0.1": 16.8, "+0.1": 14.6, "+0.2": 14.9}, "conductivity_over_the_bulk's_if_all_states_had_one_lifetime": 0.951}}, "density_of_states_at_the_chemical_potential_per_eV_and_atom_of_the_conductor": 0.281, "the_bulk's_density_of_states": 0.284, "work_function_eV": 5.21, "excess_energy_eV_per_atom": 0.367, "excess_energy_per_nominal_surface_J_m2": 1.13}, "RPBE": {"lengths_scaled_by": 1.0173, "ballistic_conductance_along": {"[110]": {"in_quanta_of_2e2_over_h": 16.9, "per_area_of_the_cross_section_per_fOhm_m2": 0.913, "the_bulk's_per_fOhm_m2": 0.873, "over_the_bulk's": 1.05, "quanta_with_the_chemical_potential_shifted_by_eV": {"-0.2": 16.8, "-0.1": 17.0, "+0.1": 16.4, "+0.2": 16.6}, "conductivity_over_the_bulk's_if_all_states_had_one_lifetime": 1.02}}, "density_of_states_at_the_chemical_potential_per_eV_and_atom_of_the_conductor": 0.292, "the_bulk's_density_of_states": 0.295, "work_function_eV": 4.98, "excess_energy_eV_per_atom": 0.205, "excess_energy_per_nominal_surface_J_m2": 0.6}, "PBEsol+SOC": {"lengths_scaled_by": 0.9891, "ballistic_conductance_along": {"[110]": {"in_quanta_of_2e2_over_h": 15.9, "per_area_of_the_cross_section_per_fOhm_m2": 0.91, "the_bulk's_per_fOhm_m2": 0.917, "over_the_bulk's": 0.993, "quanta_with_the_chemical_potential_shifted_by_eV": {"-0.2": 16.9, "-0.1": 16.7, "+0.1": 14.5, "+0.2": 15.0}, "conductivity_over_the_bulk's_if_all_states_had_one_lifetime": 0.881}}, "density_of_states_at_the_chemical_potential_per_eV_and_atom_of_the_conductor": 0.298, "the_bulk's_density_of_states": 0.3}}, "agreement_on_the_conductance_per_area": {"[110]": {"range_across_methods_as_percent_of_their_mean": 4, "it_is": "within 3% of the bulk's in at least one method"}}, "inside_the_wire": {"about": "In r²SCAN. The shares of the conductance along [110] weigh each state by its projections on the atoms' spheres, which favour d orbitals.", "a_bond_joins_atoms_of_the_ideal_cut_within_A": 3.5, "percent_of_the_bulk's_bonds_lost": 20, "mean_change_in_a_bond's_length_percent": -0.6, "widest_distance_across_between_nuclei_A": 12.0, "percent_of_atoms_that_lost_a_bond": 61, "percent_of_the_conductance_on_those": 63}, "structure_in_r²SCAN": {"repeat_A": [[2.9184, 0.0, 0.0]], "currents'_directions": {"[110]": [1.0, 0.0, 0.0]}, "atoms_A": [["Au", 0.0, 5.925, 10.262], ["Au", 1.459, 6.698, 12.669], ["Au", 1.459, 8.452, 10.19], ["Au", 1.459, 3.398, 10.335], ["Au", 1.459, 5.152, 7.856], ["Au", 0.0, 4.268, 12.604], ["Au", 0.0, 7.582, 7.921], ["Au", 0.0, 9.107, 12.513], ["Au", 0.0, 2.743, 8.011], ["Au", 1.459, 5.056, 15.183], ["Au", 1.459, 6.794, 5.342], ["Au", 1.459, 10.276, 7.804], ["Au", 1.459, 1.574, 12.721], ["Au", 0.0, 7.435, 15.182], ["Au", 0.0, 11.067, 10.047], ["Au", 0.0, 0.783, 10.478], ["Au", 0.0, 4.415, 5.342], ["Au", 0.0, 2.674, 14.859], ["Au", 0.0, 9.176, 5.665], ["Au", 1.459, 9.817, 14.816], ["Au", 1.459, 11.515, 12.414], ["Au", 1.459, 0.335, 8.11], ["Au", 1.459, 2.033, 5.709]]}, "run_times": ["r²SCAN relaxation of a bulk crystal, in VASP, 2 runs (1 atoms): 11 to 29 s each on 16 vCPUs (AMD EPYC, Intel Xeon).", "r²SCAN bands of a bulk crystal, in VASP (1 atoms): 140 s on 16 vCPUs (AMD EPYC).", "PBEsol relaxation of a bulk crystal, in VASP, 2 runs (1 atoms): 5 to 12 s each on 16 vCPUs (AMD EPYC).", "PBEsol bands of a bulk crystal, in VASP (1 atoms): 50 s on 16 vCPUs (AMD EPYC).", "RPBE relaxation of a bulk crystal, in VASP, 2 runs (1 atoms): 8 to 11 s each on 16 vCPUs (AMD EPYC).", "RPBE bands of a bulk crystal, in VASP (1 atoms): 76 s on 16 vCPUs (Intel Xeon).", "PBEsol bands with spin–orbit coupling of a bulk crystal, in VASP (1 atoms): 169 s on 16 vCPUs (Intel Xeon).", "PBEsol relaxation of a wire, in VASP, 2 runs (23 atoms): 848 to 1,097 s each on 32 vCPUs (AMD EPYC, Intel Xeon).", "r²SCAN relaxation of a wire, in VASP (23 atoms): 699 s on 32 vCPUs (Intel Xeon).", "r²SCAN single point of a wire, in VASP, 4 runs (23 atoms): 525 to 845 s each on 32 vCPUs (AMD EPYC).", "r²SCAN bands of a wire, in VASP (23 atoms): 1,520 s on 32 vCPUs (Intel Xeon).", "r²SCAN single point of a bulk crystal, in VASP (1 atoms): 57 s on 16 vCPUs (Intel Xeon).", "PBEsol bands of a wire, in VASP (23 atoms): 656 s on 32 vCPUs (AMD EPYC).", "PBEsol single point of a bulk crystal, in VASP (1 atoms): 27 s on 16 vCPUs (Intel Xeon).", "RPBE bands of a wire, in VASP (23 atoms): 848 s on 32 vCPUs (Intel Xeon).", "RPBE single point of a bulk crystal, in VASP (1 atoms): 29 s on 16 vCPUs (Intel Xeon).", "PBEsol bands with spin–orbit coupling of a wire, in VASP (23 atoms): 3,851 s on 32 vCPUs (AMD EPYC)."]}